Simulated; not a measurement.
{"formula": "Pt6Cu2B", "space_group": "Fm-3m", "property": "optical response and colour of a metal", "method": {"name": "r²SCAN", "program": "dft", "known_error": "In our tests on 21 metals, its reflectance near 633 nm missed the measured one by 4 percentage points in the median, but by 19 to 28 in copper, TiN and AuAl₂, and in an earlier test by 38 in VN."}, "notes": ["The spectrum is that of independent particles, without local fields or spin–orbit coupling. The free electrons' damping isn't calculated, but taken as 0.1 eV. The transitions between bands are smeared by 0.1 eV, and their lifetimes, which would smooth peaks and dips, are left out.", "A reflectance is a flat surface's at normal incidence, and the colour is that of its mirror reflection in daylight. They and ε are means over polarisations. The film is free-standing and has that mean ε, and the sunlight is AM1.5G. The sphere is far smaller than the wavelength, and a value for a range is a mean over photon energy.", "r²SCAN puts the filled d bands of Cu too high, so any transitions from them begin too low, in a true metal by some tenths of an eV.", "The lowest plasmon is taken as the first energy at which ε₁ rises through zero with an ε₂ under 2, or under 5 if that zero is sharp."], "structure": {"cell": {"a": 7.969}, "sites": [["Pt", "24e", 0.2583, 0, 0], ["Cu", "8c", 0.25, 0.25, 0.25], ["B", "4a", 0, 0, 0]], "relaxed_in": "r²SCAN", "starting_structure": "a calculated one, made by putting other elements into a structure from the Materials Project or the Crystallography Open Database and relaxing it with the learned potential PET-OMat"}, "values": {"unscreened_plasma_energy_of_free_electrons_eV": 4.8, "lowest_plasmon_eV": null, "interband_onset_eV": null, "reflectance_percent": {"450 nm": 57, "550 nm": 62, "633 nm": 70, "650 nm": 69}, "permittivity_at_633_nm": {"ε1": -14, "ε2": 19}, "interband_ε2": {"0.5 eV": 151, "0.75 eV": 101, "1 eV": 39, "1.25 eV": 22, "1.5 eV": 26, "2 eV": 17, "3 eV": 9.4, "5 eV": 6.2}, "plasmonic_quality_−ε1/ε2_at_633_nm": 0.73, "colour_CIELAB": {"L*": 84, "a*": 2, "b*": 6, "C*": 7}, "sunlight_absorbed_by_an_opaque_piece_percent": 30, "daylight_through_a_10_nm_film_percent": 26, "absorption_of_a_small_sphere_in_water_um2_per_um3": {"400 to 700 nm": 20, "700 to 1350 nm": 3.9}, "mean_interband_ε2_from_800_to_2500_nm": 61}, "ground_state": {"method": "r²SCAN", "program": "dft", "energy_above_hull_meV_per_atom": 41, "magnetic_order": "none"}, "notes_on_the_results": {"notes": ["The mean ε₁ first rises through zero at 5.19 eV, but with an ε₂ of 5.8 that is too damped to count as a plasmon. The mean ε has no plasmon up to 24 eV.", "The mean ε₂ of the transitions between bands is already over 1 at 0.3 eV, the lowest energy that is looked at, so no onset is given.", "The absorption of a small sphere of it in water has no strong, clear peak between 0.5 and 5 eV, but rises to 68 μm² per μm³ by 5 eV. The sphere's plasmon needs ε₁ near −3.5 and a small ε₂."]}, "run_times": {"this_property": ["r²SCAN single point with independent-particle optics (9 atoms, 8×8×8 k-mesh, 146 bands, k·p interpolation between the k-points): 63 s on 4 vCPUs (AMD EPYC)."]}}